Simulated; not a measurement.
{"property": "hyperfine couplings of a paramagnetic defect, as ESR and ENDOR would see them", "host": "α-Al₂O₃", "formula": "Al2O3", "defect": "Fe on a site of Al", "symbol": "Fe_Al", "charge": 2, "spin_S": "3/2", "method": "Every coupling is calculated by DFT, and not measured, in the plane-wave PAW program VASP 6.6.1 (a patched build), with the tensors as in Szász, Hornos, Marsman and Gali (Phys. Rev. B 88, 075202). Each is under its method's name: the screened hybrid HSE06; DD-PBE0, an unscreened hybrid with a share of 1/ε∞ = 0.322 of exact exchange (with ε∞ from r²SCAN in our DFT code); the meta-GGA r²SCAN; or the GGA PBEsol. With less exact exchange a trapped carrier tends to spread further. The cell has 190 sites, on r²SCAN's lattice from our DFT code, with the Γ point alone, a cutoff of 400 eV and the PAW files Al_GW, Fe_pv and O. The starting structure and the spin came from an earlier search over sites, shapes and spins, in r²SCAN and HSE06 in our DFT code. HSE06 relaxed it at that spin, aiming at forces under 0.05 eV/Å. Each method was then made self-consistent at that one structure and spin, from HSE06's orbitals. The contact term includes VASP's perturbative term for the core's polarisation at Fe and O, which VASP finds with a GGA's potential in every method. It leaves out the frozen core's polarisation at Al. No zero-field splitting is given, since this method can't give one for spins on heavier atoms or on separate anions. The calculation is scalar-relativistic, with no spin–orbit coupling, and so has no g shift and no orbital term. It has no vibrations either. Nuclear spins, moments and abundances are from EasySpin's table, after Stone (IAEA INDC(NDS)-0658 and 0650).", "lab_check": "For transition-metal guests' own nuclei, the method missed its check against 28 measured couplings: HSE06's median error in a coupling's size was 39%, with 8 within 30%. DD-PBE0's was 39%, r²SCAN's 51% and PBEsol's 48%. Even the 16 d³ and d⁵ ions of V to Fe, which have little orbital moment, were all too small in size in HSE06, by 30 to 57%. The 5 d⁷ and d⁸ ions of Co, Ni and Cu, whose orbital term is left out, were all too large, by 15 to 216%. For nuclei other than transition-metal guests' own, the method passed its check against 73 measured couplings of 45 centres: HSE06's median error in a coupling's size was 7%, with 65 within 30%. DD-PBE0's was 7%, r²SCAN's 10% and PBEsol's 19%. HSE06's median error in 16 measured quadrupole couplings' sizes was 8%, and 58 of 71 centres had the point group of their source's model. Signs weren't checked, and many of the measured values were read from abstracts or from others' tables. Another 8 measured centres have no finished calculation.", "known_error": "In tests in HSE06 on a few centres, the largest coupling of the atom with the most spin changed by up to 7% in a cell twice as large (5 centres, in SiC, AlN, Si₃N₄ and HfO₂), by up to 3% with a higher cutoff and finer grids (9 centres), and by under 1% when relaxed further (10). In the first two of those tests, weaker couplings changed by up to 11% and 6%. All of those were at the Γ point. For five more centres in smaller cells of InGaZnO₄, In₂O₃ and ZnO, three of them at a mean-value point, the higher cutoff and finer grids changed none by over 4%. In narrower gaps the spin reaches further, and the errors are larger: for Se⁺ in Si, in PBEsol, 512 sites on a mesh changed the nearest Si's coupling by about 20%, and a weaker one by over a factor of two. Each PAW file was tested on a few small radicals or free ions, against all-electron X2C in PySCF in the same functional, with the coupling's operator by our own code. Each isotope below has VASP's error in a for the worst test with s-like spin, and for the worst with pure p or d spin, whose a comes from polarisation alone, where there was such a test. Those errors are percentages of the all-electron HSE06 value, and a positive one lies on the side away from zero. With p or d spin, much of r²SCAN's and PBEsol's difference from HSE06 in a is this error in the core's treatment, so b and the atoms' spins compare the functionals more fairly. The field gradients weren't tested in that way. Quadrupole couplings of B, Zn, Ga, Ge and In may be somewhat off. Searching 61 defects again, with three times the random moves, found a lower state at 7 of their 183 stable charges (4%).", "definitions": "Couplings are for H = S·A·I, with the state's whole spin S, and include the sign of the isotope's magnetic moment. The isotropic part a is the contact term. The axial part b is half of the dipolar principal value of largest size, so an axial tensor has a + 2b along its axis and a − b across it. At g = 2, 28.0 MHz splits a line by 1 mT. Vzz is the electric field gradient's principal value of largest size, and η is |Vxx − Vyy|/|Vzz|. In the methods other than HSE06, b and Vzz are from the principal values whose axes lie nearest to HSE06's. An atom's spin is the net spin, in electrons, of all the space that is nearer to it than to any other atom, so a vacancy's is shared among its neighbours. The parts by angular momentum are those within its PAW sphere, which misses much of a diffuse orbital and can take in some of a neighbour's. Places are in Å from the defect's middle. They and the axes are in the Cartesian frame of the primitive cell below. A small v is a vacancy.", "notes": ["Spin lies in the d shell of Fe. Except in high-spin d⁵ and octahedral d³, the missing orbital term can change its couplings by up to a factor of three, or even their sign.", "The quadrupole coupling of Al may be somewhat too small, through its PAW file."], "structure_in_HSE06": {"in_words": "One Fe lies on a 6-fold site of Al, with 6 O at 1.80 to 1.91 Å.", "atoms_as_element_x_y_z_spin": ["Fe 0.00 0.00 0.00 2.84", "O -0.85 -1.33 0.86 0.08", "O 1.58 -0.07 0.86 0.08", "O -0.73 1.41 0.86 0.08", "O 0.69 1.26 -1.25 -0.04", "O 0.74 -1.23 -1.25 -0.04", "O -1.44 -0.03 -1.25 -0.04"]}, "spin_on_all_atoms_by_element": {"HSE06": {"Al": 0.03, "Fe": 2.84, "O": 0.13}, "DD-PBE0": {"Al": 0.03, "Fe": 3.03, "O": -0.07}, "r²SCAN": {"Al": 0.03, "Fe": 2.5, "O": 0.47}, "PBEsol": {"Al": 0.04, "Fe": 2.23, "O": 0.72}}, "isotopes": {"⁵⁷Fe": {"I": "1/2", "γ/2π_MHz/T": 1.379, "natural_abundance_percent": 2.119, "tests_on_radicals": {"with pure d spin": {"all_electron_a_in_HSE06_MHz": -40.0, "VASP's_error_percent": {"HSE06": -3, "r²SCAN": 23, "PBEsol": 2}}}}, "¹⁷O": {"I": "5/2", "γ/2π_MHz/T": -5.774, "Q_barn": -0.0256, "natural_abundance_percent": 0.038, "tests_on_radicals": {"with s-like spin": {"all_electron_a_in_HSE06_MHz": -275, "VASP's_error_percent": {"HSE06": 3, "r²SCAN": 15, "PBEsol": 6}}, "with pure p spin": {"all_electron_a_in_HSE06_MHz": -58.8, "VASP's_error_percent": {"HSE06": 5, "r²SCAN": 69, "PBEsol": 19}}, "VASP's_error_in_b_in_HSE06_percent": 2}}, "²⁷Al": {"I": "5/2", "γ/2π_MHz/T": 11.103, "Q_barn": 0.1466, "natural_abundance_percent": 100.0, "tests_on_radicals": {"with s-like spin": {"all_electron_a_in_HSE06_MHz": 640, "VASP's_error_percent": {"HSE06": -1, "r²SCAN": -5, "PBEsol": 0}}, "with pure p spin": {"all_electron_a_in_HSE06_MHz": -118, "VASP's_error_percent": {"HSE06": 4, "r²SCAN": 11, "PBEsol": -4}}, "VASP's_error_in_b_in_HSE06_percent": 0}}}, "about_the_shells": "No symmetry was imposed on the runs. The approximate point group has those of the crystal's operations that keep the nearby atoms within 0.07 Å (0.2 Å in a flexible network, if its bonds match), and the main spins and their couplings within 15%, in HSE06 or on a mesh if one was run. Spins and tensors are averaged over it, since the supercell and its k-point often have less symmetry than the defect. Where they split like nuclei by more than that, the group found is too low. A shell is the nuclei of one element that lie about as far from the defect's middle and whose principal values match within about 5% of the largest, by symmetry or by chance. Its values are their mean, and its place, neighbours and axis are those of one of them. Only the defect's own atoms, those with the most spin and the most strongly coupled are given, and none that lies nearly as close to the defect's image in the next cell. The values are for one frozen structure, whose spin can be gathered on fewer atoms than ESR finds. A real centre that hops or tunnels between like distortions shows their average, and one on another of the host's sites may differ.", "approximate_point_group": "C3", "shells": [{"nucleus": "⁵⁷Fe", "count": 1, "role": "the defect's own and the one with the most spin in HSE06", "place_Å": "0.00 0.00 0.00", "neighbours": "6 O at 1.80 to 1.91 Å", "spin_on_each_atom": {"HSE06": 2.839, "DD-PBE0": 3.034, "r²SCAN": 2.495, "PBEsol": 2.232}, "spin_in_its_sphere_in_HSE06": {"s": 0.015, "p": 0.033, "d": 2.774}, "isotropic_a_MHz": {"HSE06": -14.2, "DD-PBE0": -14.2, "r²SCAN": -11.8, "PBEsol": -13.1}, "core's_part_of_a_in_HSE06_MHz": -32.1, "axial_b_MHz": {"HSE06": 0.04, "DD-PBE0": 0.07, "r²SCAN": 0.05, "PBEsol": 0.12}, "principal_values_in_HSE06_MHz": [-14.2, -14.2, -14.1]}, {"nucleus": "¹⁷O", "count": 3, "place_Å": "-0.73 1.41 0.86", "from_the_nearest_atom_with_the_most_spin_Å": 1.8, "neighbours": "1 Fe at 1.80 Å and 3 Al at 1.93 to 2.13 Å", "spin_on_each_atom": {"HSE06": 0.078, "DD-PBE0": 0.043, "r²SCAN": 0.13, "PBEsol": 0.164}, "spin_in_its_sphere_in_HSE06": {"s": 0.003, "p": 0.061}, "isotropic_a_MHz": {"HSE06": -6.73, "DD-PBE0": -7.34, "r²SCAN": -8.23, "PBEsol": -3.56}, "core's_part_of_a_in_HSE06_MHz": 3.7, "axial_b_MHz": {"HSE06": 6.76, "DD-PBE0": 7.21, "r²SCAN": 5.94, "PBEsol": 5.92}, "principal_values_in_HSE06_MHz": [-17.6, -9.4, 6.79], "axis_of_b_in_HSE06": "-0.38 0.90 0.22", "quadrupole_coupling_eQVzz/h_MHz": {"HSE06": -5.98, "DD-PBE0": -6.51, "r²SCAN": -5.04, "PBEsol": -4.26}, "η_in_HSE06": 0.35}, {"nucleus": "¹⁷O", "count": 3, "place_Å": "-1.44 -0.03 -1.25", "from_the_nearest_atom_with_the_most_spin_Å": 1.91, "neighbours": "3 Al at 1.90 to 2.03 Å and 1 Fe at 1.91 Å", "spin_on_each_atom": {"HSE06": -0.043, "DD-PBE0": -0.061, "r²SCAN": -0.009, "PBEsol": 0.009}, "spin_in_its_sphere_in_HSE06": {"p": -0.042}, "isotropic_a_MHz": {"HSE06": -2.55, "DD-PBE0": -2.78, "r²SCAN": -2.0, "PBEsol": -1.49}, "core's_part_of_a_in_HSE06_MHz": -2.19, "axial_b_MHz": {"HSE06": 4.37, "DD-PBE0": 5.12, "r²SCAN": 3.06, "PBEsol": 2.59}, "principal_values_in_HSE06_MHz": [-8.46, 6.19, -5.38], "axis_of_b_in_HSE06": "0.55 0.24 0.80", "quadrupole_coupling_eQVzz/h_MHz": {"HSE06": -5.7, "DD-PBE0": -5.93, "r²SCAN": -5.11, "PBEsol": -4.63}, "η_in_HSE06": 0.53}, {"nucleus": "²⁷Al", "count": 3, "place_Å": "0.00 2.81 -0.41", "from_the_nearest_atom_with_the_most_spin_Å": 2.84, "neighbours": "6 O at 1.82 to 2.03 Å", "spin_on_each_atom": {"HSE06": 0.003, "DD-PBE0": 0.003, "r²SCAN": 0.003, "PBEsol": 0.004}, "spin_in_its_sphere_in_HSE06": {"s": 0.001, "p": 0.002}, "isotropic_a_MHz": {"HSE06": 3.44, "DD-PBE0": 3.76, "r²SCAN": 2.91, "PBEsol": 3.25}, "axial_b_MHz": {"HSE06": 1.11, "DD-PBE0": 1.13, "r²SCAN": 1.06, "PBEsol": 1.05}, "principal_values_in_HSE06_MHz": [5.66, 2.33, 2.32], "axis_of_b_in_HSE06": "0.02 0.98 -0.18", "quadrupole_coupling_eQVzz/h_MHz": {"HSE06": -2.98, "DD-PBE0": -3.04, "r²SCAN": -2.75, "PBEsol": -2.67}, "η_in_HSE06": 0.38}, {"nucleus": "²⁷Al", "count": 1, "place_Å": "0.00 0.00 -2.68", "from_the_nearest_atom_with_the_most_spin_Å": 2.68, "neighbours": "6 O at 1.82 to 2.03 Å", "spin_on_each_atom": {"HSE06": 0.003, "DD-PBE0": 0.003, "r²SCAN": 0.003, "PBEsol": 0.004}, "spin_in_its_sphere_in_HSE06": {"s": 0.001, "p": 0.001, "d": 0.001}, "isotropic_a_MHz": {"HSE06": 1.75, "DD-PBE0": 1.95, "r²SCAN": 1.63, "PBEsol": 1.8}, "axial_b_MHz": {"HSE06": 1.1, "DD-PBE0": 1.14, "r²SCAN": 1.03, "PBEsol": 0.97}, "principal_values_in_HSE06_MHz": [3.96, 0.65, 0.65], "axis_of_b_in_HSE06": "0.00 0.00 1.00", "quadrupole_coupling_eQVzz/h_MHz": {"HSE06": 6.25, "DD-PBE0": 6.33, "r²SCAN": 5.92, "PBEsol": 5.91}, "η_in_HSE06": 0.0}, {"nucleus": "²⁷Al", "count": 3, "place_Å": "-2.42 1.36 1.79", "from_the_nearest_atom_with_the_most_spin_Å": 3.3, "neighbours": "6 O at 1.85 to 1.95 Å", "spin_on_each_atom": {"HSE06": 0.003, "DD-PBE0": 0.003, "r²SCAN": 0.003, "PBEsol": 0.003}, "spin_in_its_sphere_in_HSE06": {"p": 0.001, "d": 0.001}, "isotropic_a_MHz": {"HSE06": 0.61, "DD-PBE0": 1.11, "r²SCAN": -0.07, "PBEsol": -0.19}, "axial_b_MHz": {"HSE06": 0.72, "DD-PBE0": 0.7, "r²SCAN": 0.72, "PBEsol": 0.74}, "principal_values_in_HSE06_MHz": [2.05, -0.19, -0.01], "axis_of_b_in_HSE06": "0.79 -0.29 -0.55", "quadrupole_coupling_eQVzz/h_MHz": {"HSE06": 3.72, "DD-PBE0": 3.77, "r²SCAN": 3.47, "PBEsol": 3.39}, "η_in_HSE06": 0.65}, {"nucleus": "¹⁷O", "count": 3, "place_Å": "0.91 1.38 3.06", "from_the_nearest_atom_with_the_most_spin_Å": 3.48, "neighbours": "4 Al at 1.84 to 2.00 Å", "spin_on_each_atom": {"HSE06": 0.006, "DD-PBE0": 0.004, "r²SCAN": 0.012, "PBEsol": 0.018}, "spin_in_its_sphere_in_HSE06": {"p": 0.006}, "isotropic_a_MHz": {"HSE06": -0.68, "DD-PBE0": -0.61, "r²SCAN": -1.01, "PBEsol": -0.85}, "core's_part_of_a_in_HSE06_MHz": 0.32, "axial_b_MHz": {"HSE06": -0.65, "DD-PBE0": -0.54, "r²SCAN": -0.93, "PBEsol": -1.2}, "principal_values_in_HSE06_MHz": [-1.97, -0.04, -0.03], "axis_of_b_in_HSE06": "0.25 0.32 0.91", "quadrupole_coupling_eQVzz/h_MHz": {"HSE06": 2.22, "DD-PBE0": 2.25, "r²SCAN": 2.03, "PBEsol": 1.94}, "η_in_HSE06": 0.59}, {"nucleus": "¹⁷O", "count": 3, "place_Å": "-1.64 2.85 -1.24", "from_the_nearest_atom_with_the_most_spin_Å": 3.51, "neighbours": "4 Al at 1.84 to 2.00 Å", "spin_on_each_atom": {"HSE06": 0.005, "DD-PBE0": 0.004, "r²SCAN": 0.01, "PBEsol": 0.015}, "spin_in_its_sphere_in_HSE06": {"p": 0.005}, "isotropic_a_MHz": {"HSE06": -0.71, "DD-PBE0": -0.66, "r²SCAN": -0.98, "PBEsol": -0.8}, "core's_part_of_a_in_HSE06_MHz": 0.27, "axial_b_MHz": {"HSE06": -0.51, "DD-PBE0": -0.43, "r²SCAN": -0.74, "PBEsol": -0.95}, "principal_values_in_HSE06_MHz": [-1.73, -0.23, -0.17], "axis_of_b_in_HSE06": "-0.38 0.78 -0.50", "quadrupole_coupling_eQVzz/h_MHz": {"HSE06": 2.4, "DD-PBE0": 2.4, "r²SCAN": 2.28, "PBEsol": 2.24}, "η_in_HSE06": 0.54}], "agreement_between_methods": {"about": "Each is against HSE06. The overlap is 1 − Σ|s − s′|/Σ(|s| + |s′|) over all atoms, and is 1 where their spins are the same. The counts and the mean are over the shells above that have a principal value of 5 MHz or more in HSE06, and the mean is of the changes' sizes, in the principal value whose axis lies nearest to that of HSE06's largest.", "DD-PBE0": {"overlap_of_the_atoms'_spins": 0.94, "shells_with_the_same_sign_of_a": "4 of 4", "same_strongest_shell": true, "mean_change_in_the_largest_principal_value_percent": 4}, "r²SCAN": {"overlap_of_the_atoms'_spins": 0.89, "shells_with_the_same_sign_of_a": "4 of 4", "same_strongest_shell": true, "mean_change_in_the_largest_principal_value_percent": 14}, "PBEsol": {"overlap_of_the_atoms'_spins": 0.81, "shells_with_the_same_sign_of_a": "4 of 4", "same_strongest_shell": true, "mean_change_in_the_largest_principal_value_percent": 13}}, "host_crystal": {"space_group": "R-3c", "primitive_cell_Å": ["-4.7596 0.0000 0.0000", "2.3798 -4.1219 0.0000", "-2.3798 1.3740 4.3321"], "supercell_matrix": [[-2, -3, -1], [0, 2, -1], [3, 0, -1]], "nearest_image_Å": 12.7}, "run_times": ["a rough start in PBEsol or PBEsol+U, an HSE06 relaxation, and the couplings in HSE06 and then in the three other methods, in VASP (190 atoms): 16,486 s on 16 vCPUs (AMD EPYC)."]}